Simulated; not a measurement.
{"formula": "Rb2Pt2RhS4", "space_group": "Fmmm", "property": "band gap", "method": {"name": "HSE06, without phonons or spin–orbit coupling", "program": "dft", "known_error": "In our one test on a magnet of a 4d or 5d metal HSE06's gap was about 2 eV wider than the measured one, and in 44 magnetic insulators of 3d metals it missed by 0.7 eV on average."}, "notes": ["Whether the gap is direct is judged in the zone of the magnetic cell, which is 4 times as large as the crystal's primitive cell and folds its bands.", "HSE06 with spin–orbit coupling isn't set up here for magnets.", "Spin–orbit coupling, which is left out, may change this gap.", "An atomic sphere holds only a third to three quarters of a 4d or 5d ion's spin.", "The remaining notes are on the crystal's structure and ground state.", "The magnetic orders were compared without spin–orbit coupling, which is strong on Rh, and can change which is lowest.", "r²SCAN+rVV10 can give a metal moments that are too large, or that the real one lacks, and can choose the wrong order."], "caution": "Some of these results are doubtful; see the notes after them.", "structure": {"cell": {"a": 6.455, "b": 10.123, "c": 13.299}, "sites": [["Rb", "8i", 0, 0, 0.3415], ["Pt", "8e", 0.25, 0.25, 0], ["Rh", "4a", 0, 0, 0], ["S", "16m", 0, 0.175, 0.1152]], "relaxed_in": "r²SCAN+rVV10", "starting_structure": "a calculated one from the Open Quantum Materials Database"}, "values": {"band_gap_eV": 0.71, "gap_type": "indirect", "least_direct_gap_eV": 1.15, "band_gap_with_spin_orbit_eV": null, "sizes_of_the_largest_moments_within_atomic_spheres_μB": {"Rh": 0.68}}, "ground_state": {"method": "r²SCAN+rVV10", "program": "dft", "energy_above_hull_meV_per_atom": 52, "band_gap_eV": 0.0, "band_gap_with_spin_orbit_eV": 0.0, "magnetic_order": "antiferromagnetic", "kind_of_order_is_decided_in_this_method": false}, "notes_on_the_results": {"notes": ["HSE06 can hold up moments and open a false gap in a compound of a 4d or 5d metal that is really a metal, as many ruthenates and molybdates are.", "The structure was relaxed as a metal's, since r²SCAN+rVV10 leaves it no gap.", "The remaining notes are on the crystal's structure and ground state.", "The magnetic order is undecided, since the lowest states are too close to rank with confidence.", "In its magnetic order, a distortion strains the crystal by up to 0.5% and shifts atoms by up to 0.08 Å, which is averaged out in the structure that is given."]}, "run_times": {"this_property": ["HSE06 single point with band energies, 4 runs (36 atoms, 6 k-points, spin-polarised): from 72 s to 2.9 min (both of those: bands at 7 k-points) on 32 vCPUs (AMD EPYC), summing to 7.6 min.", "PBEsol+U single point, 2 runs (36 atoms, 4 k-points, spin-polarised): 14 to 15 s each on 4 vCPUs (AMD EPYC).", "PBEsol+U search for the lowest filling of the orbitals (36 atoms, 4 k-points, spin-polarised, light settings): 1.7 min on 4 vCPUs (AMD EPYC).", "Together these used 4.2 vCPU-hours."]}}